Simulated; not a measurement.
{"guest": "Ir", "face": "W(110)", "about": "Ir in place of W, from the face inwards. That bears on whether it gathers at the face of a growing film of W, or is buried in it.", "method": "Plane-wave PAW DFT in VASP 6.6.1, with its usual datasets at 450 eV. rev-vdW-DF2 made the structures, from the proposals of the learned potential PET-MAD. RPBE, BEEF-vdW and r²SCAN+rVV10 are single points on those, with all lengths scaled to each one's own lattice. The face is an ideal one, in a small cell with no other defect, and energies are electronic unless they say otherwise. The slab is W48, 11.1 Å thick with its lowest 16 atoms held, in a cell of 0.57 nm² by 24.7 Å. Its k-mesh is 3×3 for structures and 5×5 for energies, which are extrapolated from a Gaussian smearing of 0.2 eV, and have a dipole correction. The slab's runs have no spin, and each state was tested for a magnet from one start in rev-vdW-DF2. Against rev-vdW-DF2's, lengths are +0.8% in RPBE, +0.5% in BEEF-vdW, -0.1% in r²SCAN+rVV10. The guest is counted from solid Ir, and the atom that it replaces from solid W.", "search": "One W atom was replaced in each of 3 of its planes. At each site, PET-MAD relaxed 32 starts up to 1.5 Å off the site, and DFT the lowest one or two that stayed within 2.4 Å of it and left the other atoms on theirs. Any structure in which whole planes of the film had slid was set aside, even if lower, since these values are for the unfaulted film. The guest may be lower between the atoms, on top of the face, or where a neighbour has filled the site, none of which is sought here, and nor is any barrier.", "known_errors": ["Our check against measurements, mostly quoted ones, had only lone atoms in pure metals, with no halogen and only two on a lattice site. It added the interstitials' zero-point energies. For the deepest H's energy against the enthalpy of solution in the bulk, in 14 cases (H), rev-vdW-DF2 was off by a mean 0.11 eV (24% of their mean size), and by 21% in the changes between them, which met our mark. The first figure is 42% in RPBE, 52% in BEEF-vdW and 23% in r²SCAN+rVV10. For the face's state against the deepest, beside the enthalpy of segregation, in 15 cases (C, S, Si and H), rev-vdW-DF2 was off by a mean 0.29 eV (23% of their mean size), and by 56% in the changes between them, which missed our mark. The first figure is 25% in RPBE, 25% in BEEF-vdW and 30% in r²SCAN+rVV10. Those on a lattice site were off by 0.70 eV (50%) and 0.75 eV (79%), against measurements that we had marked beforehand as weak.", "In random samples, the differences between a case's states and tops moved by a mean 0.01 eV (1% of their mean size) and at most 0.10 eV, in 174 cases, with two more k-points each way in rev-vdW-DF2. Lone atoms' formation energies then moved by a mean 0.01 eV (1% of their mean size) and at most 0.14 eV, in 171 cases. The Bader charges' grid wasn't tested.", "Our DFT code, a second code with its own datasets, differed on the energies between states and tops by a mean 0.02 eV (1% of their mean size) and at most 0.14 eV, in 122 cases, and in r²SCAN+rVV10 by a mean 0.02 eV (1% of their mean size) and at most 0.15 eV, in 122 cases. It didn't repeat the formation energies.", "On lattice sites, a larger slab moved those differences in rev-vdW-DF2 by a mean 0.11 eV (13% of their mean size) and at most 0.53 eV, in 18 cases, and the formation energies by a mean 0.09 eV (5% of their mean size) and at most 0.59 eV, in 20 cases.", "Between the atoms, a larger slab moved those differences in rev-vdW-DF2 by a mean 0.08 eV (4% of their mean size) and at most 0.37 eV, in 9 cases, and the formation energies by a mean 0.05 eV (4% of their mean size) and at most 0.20 eV, in 9 cases.", "With three times the starts, on the same potential, 1 of 119 states and 1 of 15 tops were new or over 0.05 eV lower."], "sites": [{"site_under_the_outermost_atoms_Å": 0.0, "the_guest_lies": "in the site", "formation_energy_eV": {"rev-vdW-DF2": -0.57, "RPBE": -0.62, "BEEF-vdW": -0.63, "r²SCAN+rVV10": -0.59, "range": "0.06 eV, 10% of their mean size", "signs": "agree"}, "energy_over_that_at_4.4_Å_eV": {"rev-vdW-DF2": -1.26, "RPBE": -1.31, "BEEF-vdW": -1.36, "r²SCAN+rVV10": -1.36, "range": "0.10 eV, 8% of their mean size", "signs": "agree"}, "in_rev-vdW-DF2": {"move_off_the_site_Å": 0.08, "height_over_the_clean_face's_outermost_atoms_Å": -0.08, "nearest_neighbours_Å": {"W": [2.66, 2.66, 2.77, 2.77, 2.78, 2.78, 3.04, 3.04, 3.16, 3.16]}, "bader_charge_e": -1.1, "largest_move_of_a_film_atom_Å": 0.04, "it_and_its_neighbours_Å": "Ir 0.00 0.00 -0.08; W 1.32 -0.94 -2.20; W -1.32 0.93 -2.20; W 0.00 2.77 0.01; W 2.61 0.93 0.01; W -2.61 -0.93 0.01; W -0.01 -2.77 0.01; W 1.28 1.81 -2.15; W -1.29 -1.82 -2.15; W 2.58 -1.83 -0.01; W -2.58 1.82 -0.01"}}, {"site_under_the_outermost_atoms_Å": 2.2, "the_guest_lies": "in the site", "formation_energy_eV": {"rev-vdW-DF2": 0.71, "RPBE": 0.72, "BEEF-vdW": 0.74, "r²SCAN+rVV10": 0.81, "range": "0.10 eV, 13% of their mean size", "signs": "agree"}, "energy_over_that_at_4.4_Å_eV": {"rev-vdW-DF2": 0.01, "RPBE": 0.03, "BEEF-vdW": 0.02, "r²SCAN+rVV10": 0.04, "range": "0.03 eV, of values near zero", "signs": "too near zero to tell"}, "in_rev-vdW-DF2": {"move_off_the_site_Å": 0.08, "height_over_the_clean_face's_outermost_atoms_Å": -2.24, "nearest_neighbours_Å": {"W": [2.73, 2.73, 2.76, 2.77, 2.77, 2.77, 2.81, 2.81, 3.09, 3.1, 3.11, 3.11, 3.12, 3.12]}, "bader_charge_e": -1.08, "largest_move_of_a_film_atom_Å": 0.07, "it_and_its_neighbours_Å": "Ir 0.00 0.00 -2.24; W -1.31 0.93 -4.45; W 1.31 -0.93 -4.45; W 0.00 2.76 -2.15; W -2.60 -0.93 -2.15; W 2.61 0.92 -2.15; W 0.00 -2.77 -2.15; W -1.34 0.94 0.04; W 1.34 -0.95 0.04; W 1.28 1.81 -4.40; W -1.28 -1.81 -4.40; W 1.28 1.80 -0.06; W -1.27 -1.80 -0.06; W -2.54 1.80 -2.17; W 2.55 -1.80 -2.17"}}, {"site_under_the_outermost_atoms_Å": 4.4, "the_guest_lies": "in the site", "formation_energy_eV": {"rev-vdW-DF2": 0.7, "RPBE": 0.7, "BEEF-vdW": 0.72, "r²SCAN+rVV10": 0.77, "range": "0.07 eV, 10% of their mean size", "signs": "agree"}, "in_rev-vdW-DF2": {"move_off_the_site_Å": 0.01, "height_over_the_clean_face's_outermost_atoms_Å": -4.43, "nearest_neighbours_Å": {"W": [2.77, 2.77, 2.78, 2.78, 2.78, 2.78, 2.79, 2.79, 3.13, 3.13, 3.13, 3.14, 3.14, 3.14]}, "bader_charge_e": -1.14, "largest_move_of_a_film_atom_Å": 0.05, "it_and_its_neighbours_Å": "Ir 0.00 0.00 -4.43; W -1.31 0.93 -6.68; W 1.31 -0.93 -6.68; W 0.00 2.78 -4.42; W 2.62 0.93 -4.42; W -2.62 -0.93 -4.42; W 0.00 -2.78 -4.42; W -1.31 0.92 -2.15; W 1.31 -0.92 -2.15; W 1.28 1.81 -6.64; W -1.28 -1.81 -6.64; W -2.56 1.81 -4.43; W 2.56 -1.81 -4.43; W 1.28 1.81 -2.20; W -1.28 -1.81 -2.20"}}], "run_times": ["rev-vdW-DF2 single points on a crystal at several volumes in VASP, 2 runs (1 atoms): 359 to 403 s each on 16 vCPUs (AMD EPYC).", "RPBE single points on a crystal at several volumes in VASP, 2 runs (1 atoms): 21 to 35 s each on 16 vCPUs (AMD EPYC).", "BEEF-vdW single points on a crystal at several volumes in VASP, 2 runs (1 atoms): 226 to 228 s each on 16 vCPUs (Intel Xeon).", "r²SCAN+rVV10 single points on a crystal at several volumes in VASP, 2 runs (1 atoms): 80 to 94 s each on 16 vCPUs (AMD EPYC).", "a search with the learned potential PET-MAD, 4 runs (48 atoms): 26 to 47 s each on 16 vCPUs (AMD EPYC, Intel Xeon).", "rev-vdW-DF2 relaxation of a slab in VASP, with the learned potential PET-MAD choosing the steps, 5 runs (48 atoms): 717 to 1,054 s each on 16 vCPUs (AMD EPYC, Intel Xeon).", "rev-vdW-DF2 single point on a slab in VASP, with Bader's charges by critic2, 4 runs (48 atoms): 528 to 1,118 s each on 16 vCPUs (AMD EPYC).", "RPBE, BEEF-vdW and r²SCAN+rVV10 single points on a slab in VASP, 4 runs (48 atoms): 2,260 to 3,433 s each on 16 vCPUs (AMD EPYC, Intel Xeon).", "rev-vdW-DF2 test for spin in VASP, 4 runs (48 atoms): 1,117 to 1,998 s each on 16 vCPUs (AMD EPYC, Intel Xeon)."]}